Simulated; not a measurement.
{"formula": "BaZr(AsO4)2", "space_group": "C2/m", "property": "Seebeck coefficient against doping and temperature", "of": {"carriers": "electrons"}, "method": {"name": "Boltzmann equation at a constant relaxation time, on HSE06's bands with spin–orbit coupling, as our own script fitted them to its levels and r²SCAN's", "program": "The DFT code and BoltzTraP2 26.3.1", "known_error": "In our only tests with gaps over 1 eV in r²SCAN, on three oxides and TiCoSb, whose gaps reach 2.2 eV, it fell short of all 14 measured coefficients, typically by a third."}, "notes": ["BoltzTraP2 interpolated the bands from 163 k-points that symmetry leaves distinct, and misses further points near the edges by about 1 meV.", "Each mass is that of one parabolic band with as many electrons and the same conductivity or Seebeck coefficient.", "While one sign of carrier conducts, the coefficient depends on how the relaxation time changes with energy, and not on its length. The second set of values has scattering in proportion to the density of states, which in doped crystals missed measurements by more, nearly always falling short, and sometimes had the wrong sign.", "The highest power factor is sought among the dopings of 10¹⁷ to 10²¹ per cm³ that give the coefficient the carriers' own sign, and leave the Fermi level within 0.5 eV of the gap.", "Doping only moves the Fermi level in the static crystal's bands, which is crude at 10²¹ per cm³. Phonon drag and polarons are left out, and whether the crystal can be so doped or so heated isn't calculated.", "The remaining notes are on the crystal's structure and ground state.", "The gap in r²SCAN is typically 20 to 30% too narrow, by our tests."], "caution": "Some of these results are doubtful; see the notes after them.", "structure": {"cell": {"a": 8.633, "b": 5.59, "c": 7.992, "beta": 93.53}, "sites": [["Ba", "2a", 0, 0, 0], ["Zr", "2c", 0, 0, 0.5], ["As", "4i", 0.3689, 0, 0.7183], ["O", "4i", 0.233, 0, 0.5587], ["O", "4i", 0.3069, 0, 0.9104], ["O", "8j", 0.0199, 0.2527, 0.3067]], "relaxed_in": "r²SCAN", "starting_structure": "a calculated one from the Materials Project"}, "values": {"net_doping_per_cm3": [1e+18, 1e+19, 1e+20, 1e+21], "seebeck_coefficient_microvolt_per_K": {"300 K": [-568, -370, -173, -28], "600 K": [-628, -430, -232, -58], "900 K": [-665, -466, -269, -86]}, "seebeck_coefficient_with_scattering_by_density_of_states_microvolt_per_K": {"300 K": [-560, -362, -167, -18], "600 K": [-618, -419, -221, -34], "900 K": [-647, -449, -250, -52]}, "seebeck_coefficient_by_axis_microvolt_per_K": {"best conducting": {"300 K": [-568, -370, -173, -29], "600 K": [-629, -430, -233, -62], "900 K": [-667, -469, -271, -94]}, "second": {"300 K": [-568, -370, -173, -26], "600 K": [-628, -429, -231, -50], "900 K": [-660, -461, -263, -70]}, "third": {"300 K": [-557, -361, -186, -83], "600 K": [-714, -517, -330, -215], "900 K": [-839, -644, -449, -252]}}, "conductivity_over_relaxation_time_1e18_per_ohm_m_s": {"300 K": [0.025, 0.25, 2.5, 21], "600 K": [0.024, 0.24, 2.4, 20], "900 K": [0.022, 0.22, 2.2, 19]}, "conductivity_over_relaxation_time_by_axis_1e18_per_ohm_m_s": {"best conducting": {"300 K": [0.048, 0.48, 4.7, 39], "600 K": [0.045, 0.45, 4.5, 38], "900 K": [0.043, 0.43, 4.2, 37]}, "second": {"300 K": [0.028, 0.28, 2.7, 22], "600 K": [0.026, 0.26, 2.6, 21], "900 K": [0.024, 0.24, 2.4, 19]}, "third": {"300 K": [3.8e-05, 0.00037, 0.0034, 0.07], "600 K": [4.5e-05, 0.00045, 0.0047, 0.12], "900 K": [7.9e-05, 0.0008, 0.0086, 0.2]}}, "fermi_level_above_the_conduction_band_bottom_eV": {"300 K": [-0.12, -0.06, 0.02, 0.23], "600 K": [-0.27, -0.15, -0.02, 0.23], "900 K": [-0.45, -0.27, -0.08, 0.21]}, "conductivity_mass_in_electron_masses": {"300 K": [1.1, 1.1, 1.1, 1.4], "600 K": [1.2, 1.2, 1.2, 1.4], "900 K": [1.3, 1.3, 1.3, 1.5]}, "seebeck_mass_in_electron_masses": {"300 K": [1.8, 1.8, 1.6, 0.92], "600 K": [1.4, 1.4, 1.4, 0.98], "900 K": [1.3, 1.3, 1.2, 1.0]}, "highest_power_factor_over_relaxation_time_1e10_W_per_m_K2_s": {"300 K": 7.5, "600 K": 14, "900 K": 20}, "doping_at_that_power_factor_per_cm3": {"300 K": 1e+20, "600 K": 2e+20, "900 K": 3e+20}, "seebeck_coefficient_at_that_power_factor_microvolt_per_K": {"300 K": -170, "600 K": -171, "900 K": -172}, "gap_of_these_bands_eV": 5.73}, "ground_state": {"method": "r²SCAN", "program": "dft", "energy_above_hull_meV_per_atom": 0, "magnetic_order": "none"}, "notes_on_the_results": {"notes": ["The bands are r²SCAN's, corrected by a fit to HSE06's own levels at 43 k-points. Near the edges the fit misses a point that is left out of it by about 2 meV, on average.", "The bands have a gap of 5.73 eV, against a gap of 4.50 eV in r²SCAN with spin–orbit coupling.", "Within 0.3 eV of their bottom, the conduction bands have minima at the zone-boundary point k = (1, 0, 0) (one valley). Here k is in the reciprocal axes of the conventional cell. Valleys with a barrier of under 15 meV between them count as one.", "The values without an axis are for grains of all orientations side by side. In so low a symmetry the axes are the conductivity's principal ones, which are found anew at each doping and temperature. It can conduct under 5% as well along the third as it does at best, so the coefficient there is of little use."]}, "run_times": {"this_property": ["r²SCAN+SOC single point with band energies, 3 runs (12 atoms, 48 k-points): from 9 s (bands at 11 k-points) to 41 s (bands at 134 k-points) on 16 vCPUs, summing to 78 s.", "Gaussian-process model of a hybrid's correction to the bands, 3 runs: 1 to 2 s each on 4 vCPUs (AMD EPYC), summing to 4 s.", "HSE06+SOC single point with band energies, 2 runs (12 atoms, 24 k-points, light settings): 69 s (bands at 14 k-points) and 78 s (bands at 18 k-points) on 16 vCPUs (AMD EPYC).", "BoltzTraP2, band interpolation and Boltzmann transport (12 atoms, 13 bands, 163 irreducible k-points): 4 s on 4 vCPUs (AMD EPYC).", "BoltzTraP2, band interpolation and search for valleys (12 atoms, 13 bands, 163 irreducible k-points): 2 s on 4 vCPUs (AMD EPYC).", "Together these used 61 vCPU-minutes."]}}